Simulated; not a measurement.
{"formula": "Sr4CuFe3O12", "space_group": "Im-3m", "property": "relaxed structure and formation energy", "method": {"name": "r²SCAN+U (U = 3 eV on Cu and 2.5 eV on Fe)", "program": "dft", "known_error": "On oxides, oxysalts and halides of mono- and divalent Cu in our tests, each left out of the fit of its elements' energies, it missed measured formation enthalpies by 0.02 eV per atom on average. Its competing phases and elements may have used any of our builds. Put on one zero, their energies agreed within 0.13 meV per atom in nine of ten, but about one magnetic run in fifty ended in another state."}, "notes": ["A learned potential took the relaxation's first steps, and DFT finished it. No distortion of lower symmetry was looked for, except any that an order of spins or orbitals brings, so the crystal may be unstable against one.", "The hull is built from a list of measured and predicted phases of these elements, in the same method. Most of those were relaxed by a learned potential and then loosely by DFT, which in a few left the potential's cell as it was.", "The energies of the metals with a U, and of O₂, F₂ and Cl₂, each have a shift that is fitted to measured formation enthalpies.", "The states at the Fermi level are averaged over about 0.1 eV.", "A label such as O1 counts that element's sites, in the structure's order.", "The formation energy is relative to fcc Sr (ferromagnetic in r²SCAN, unlike the real metal; the moments lower that metal by about 8 meV per Sr atom), Cu's fitted energy, Fe's fitted energy and O₂'s fitted energy.", "Our list of phases has no other structure of this formula, so none was compared.", "r²SCAN+U can choose the wrong magnetic order, or give one to a crystal that really has none."], "caution": "Some of these results are doubtful; see the notes after them.", "structure": {"cell": {"a": 7.696}, "sites": [["Sr", "8c", 0.25, 0.25, 0.25], ["Cu", "2a", 0, 0, 0], ["Fe", "6b", 0, 0.5, 0.5], ["O", "12d", 0.25, 0, 0.5], ["O", "12e", 0.2587, 0, 0]], "relaxed_in": "r²SCAN+U (U = 3 eV on Cu and 2.5 eV on Fe)", "before_relaxation": {"source": "a calculated one from the Alexandria database", "space_group": "Im-3m", "cell": {"a": 7.812}, "sites": [["Sr", "8c", 0.25, 0.25, 0.25], ["Cu", "2a", 0, 0, 0], ["Fe", "6b", 0, 0.5, 0.5], ["O", "12d", 0.25, 0, 0.5], ["O", "12e", 0.2507, 0, 0]]}}, "values": {"formation_energy_eV_per_atom": -2.053, "energy_above_hull_meV_per_atom": 41, "band_gap_eV": 0.0, "states_at_fermi_level_per_eV_per_atom": 0.33, "unenhanced_sommerfeld_coefficient_mJ_per_K2_per_mol_of_atoms": 0.78, "density_g_per_cm3": 5.64, "volume_Å3_per_atom": 11.4, "magnetic_order": "ferrimagnetic", "kind_of_order_is_decided_in_this_method": true, "net_moment_μB_per_formula_unit": 9.98, "dimensions_of_bonding": 3, "is_polar": false, "nearest_neighbours_Å": {"Fe–O": 1.86, "Cu–O": 1.99, "Sr–O": 2.72}, "neighbours": {"Sr": "12 O at 2.72 Å [SrO₁₂ cuboctahedron]", "Cu": "6 O at 1.99 Å [CuO₆ octahedron]", "Fe": "6 O (2 at 1.86 and 4 at 1.92 Å) [FeO₆ octahedron]", "O1": "2 Fe at 1.92 Å (180° apart) and 4 Sr at 2.72 Å", "O2": "1 Fe at 1.86 Å, 1 Cu at 1.99 Å (Fe–O–Cu 180°) and 4 Sr at 2.72 Å"}, "shortest_distances_of_other_pairs_Å": {"Sr–Cu": 3.33, "Sr–Fe": 3.33, "Sr–Sr": 3.85, "Cu–Fe": 3.85, "Fe–Fe": 3.85}, "lowest_mixture_of_other_formulas": [{"formula": "SrFeO3", "space_group": "Pm-3m", "share_of_atoms": 0.75, "formation_energy_eV_per_atom": -2.236, "structure_is_from": "the Materials Project"}, {"formula": "SrCu2O4", "space_group": "I4_1/a", "share_of_atoms": 0.175, "formation_energy_eV_per_atom": -1.443, "structure_is_by_analogy": true}, {"formula": "SrO2", "space_group": "C2/c", "share_of_atoms": 0.075, "formation_energy_eV_per_atom": -2.196, "structure_is_from": "OQMD"}], "energy_above_that_mixture_meV_per_atom": 41}, "notes_on_the_results": {"notes": ["Through its 12 O, Sr shares faces with 6 Sr, 2 Cu and 6 Fe, and corners with 12 Sr. Through its 6 O, Cu shares faces with 8 Sr, and corners with 6 Fe. Through its 6 O, Fe shares faces with 8 Sr, and corners with 2 Cu and 4 Fe (Fe–O–Fe 180°).", "The SrO₂ in the mixture lies 9 meV per atom below a measured form, which is in space group I4/mmm (COD 1010114).", "The relaxed crystal is itself among the listed phases, one from Alexandria.", "Occupations of the d shells' natural orbitals, out of 1 for each spin, with U = 3 eV on Cu and 2.5 eV on Fe: Cu, majority 0.99 × 3, 0.98 × 2 and minority 1.00 × 3, 0.61 × 2; Fe, majority 1.00 × 3, 0.85, 0.81 and minority 0.36, 0.28, 0.19 × 2, 0.18.", "The electrons with a U may settle in several states, and this is the lowest that a search found in this cell.", "The crystal comes out as a metal with its U, which suits insulators: a U favours moments, and an order of charges or orbitals that would open a gap can be missed."]}, "run_times": {"relaxation_and_ground_state": ["The learned potential PET-OMat, first guess at the structure, which DFT may not use (20 atoms): 11 s on 4 vCPUs (AMD EPYC).", "r²SCAN+U single point, 21 runs (20 atoms, spin-polarised): from 10 s (3×3×3 k-mesh, light settings) to 81 s (5×5×5 k-mesh, light settings) on 4 vCPUs (AMD EPYC), summing to 9.9 min.", "r²SCAN+U single point, 6 runs (spin-polarised): from 9 s (20 atoms, 8×8×8 k-mesh) to 61 s (20 atoms, 5×5×5 k-mesh, light settings) on 16 vCPUs (AMD EPYC), summing to 2.8 min.", "r²SCAN+U search for the lowest filling of the orbitals, 2 runs (20 atoms, 3×3×3 k-mesh, spin-polarised, light settings): 11 s to 2.5 min each on 4 vCPUs (AMD EPYC).", "r²SCAN+U relaxation, 5 runs (20 atoms, spin-polarised): from 14 s (6×6×6 k-mesh, 5 steps) to 36 s (8×8×8 k-mesh, 4 steps) on 16 vCPUs (AMD EPYC), summing to 2.1 min.", "r²SCAN+U single point, 9 runs (20 atoms, light settings): from 12 s (3×3×3 k-mesh, spin-polarised) to 5.3 min (5×5×5 k-mesh, spin-polarised) on 4 vCPUs (AMD EPYC), summing to 14 min.", "r²SCAN+U single point, 2 runs (spin-polarised): 19 s (40 atoms, 54 k-points, light settings) and 2.1 min (20 atoms, 8×8×8 k-mesh) on 16 vCPUs (AMD EPYC).", "r²SCAN+U single point with band energies, 2 runs (20 atoms, 8×8×8 k-mesh, spin-polarised): 13 s (bands at 4 k-points) and 20 s (bands at 50 k-points) on 16 vCPUs (AMD EPYC).", "Together these used 3.9 vCPU-hours."]}}